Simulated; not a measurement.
{"formula": "NaLi2AsO4", "space_group": "Pmn2_1", "property": "elastic stiffness", "method": {"name": "r²SCAN, from the stresses under strains of about 1% with the atoms relaxed, at 0 K", "program": "dft", "known_error": "In our tests of r²SCAN on semiconductors and insulators without moments, the bulk modulus was typically 6% from the measured one (167 crystals), and the shear modulus 4%, mostly too high (57)."}, "notes": ["The constants are the independent ones, in Voigt's notation, with x along a and y in the plane of a and b.", "The first three moduli are a polycrystal's, as Hill's means of Reuss's and Voigt's bounds, and they give the sound speeds and the Debye temperature. The hydrostatic bulk modulus is a single crystal's, in the limit of zero pressure. The minimum conductivity is Cahill's estimate of what vibrations alone would carry in the same solid fully disordered, at high temperature, and isn't the crystal's.", "An elastically stable crystal can still have unstable vibrations.", "The remaining notes are on the crystal's structure and ground state.", "The gap in r²SCAN is typically 20 to 30% too narrow, by our tests."], "structure": {"cell": {"a": 6.999, "b": 5.174, "c": 5.025}, "sites": [["Na", "2a", 0, 0.2149, 0], ["Li", "4b", 0.2497, 0.3209, 0.4847], ["As", "2a", 0, 0.8105, 0.4751], ["O", "2a", 0, 0.1332, 0.5384], ["O", "2a", 0, 0.7691, 0.1399], ["O", "4b", 0.1977, 0.6722, 0.6044]], "relaxed_in": "r²SCAN", "starting_structure": "a calculated one from the Materials Project"}, "values": {"bulk_modulus_GPa": 61.8, "shear_modulus_GPa": 32.8, "young_modulus_GPa": 83.6, "poisson_ratio": 0.27, "elastically_stable": true, "elastic_constants_GPa": {"C11": 132, "C12": 63.7, "C13": 51.8, "C22": 82.6, "C23": 20.1, "C33": 112, "C44": 20.2, "C55": 46.9, "C66": 48.7}, "density_g_per_cm3": 3.21, "hydrostatic_bulk_modulus_GPa": 57.2, "bulk_modulus_bounds_GPa": [57.2, 66.4], "shear_modulus_bounds_GPa": [29.7, 35.9], "universal_anisotropy_index": 1.2, "bulk_over_shear_modulus": 1.89, "young_moduli_along_x_y_z_GPa": [70.7, 51.6, 90.9], "linear_compressibilities_along_x_y_z_per_TPa": [-0.4, 10.7, 7.22], "longitudinal_sound_speed_km_per_s": 5.73, "transverse_sound_speed_km_per_s": 3.2, "mean_sound_speed_km_per_s": 3.56, "debye_temperature_K": 471, "minimum_lattice_thermal_conductivity_W_per_m_K": 1.3}, "ground_state": {"method": "r²SCAN", "program": "dft", "energy_above_hull_meV_per_atom": 0, "magnetic_order": "none"}, "run_times": {"this_property": ["r²SCAN relaxation in a fixed cell for the elastic constants, 7 runs (16 atoms, 96 k-points): from 13 s to 20 s (both of those: 5 steps) on 16 vCPUs (AMD EPYC), summing to 1.9 min."]}}